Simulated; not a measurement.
{"formula": "Ba2SrCu3F14", "space_group": "C2/c", "property": "relaxed structure and formation energy", "method": {"name": "r²SCAN", "program": "dft", "known_error": "On oxides and halides in our tests, it missed measured formation enthalpies by 0.07 eV per atom and volumes by 1% on average. Its competing phases and elements may have used any of our builds. Put on one zero, their energies agreed within 0.13 meV per atom in nine of ten, but about one magnetic run in fifty ended in another state."}, "notes": ["A learned potential took the relaxation's first steps, and DFT finished it. No distortion of lower symmetry was looked for, except any that an order of spins or orbitals brings, so the crystal may be unstable against one.", "The hull is built from a list of measured and predicted phases of these elements, in the same method. Most of those were relaxed by a learned potential and then loosely by DFT, which in a few left the potential's cell as it was.", "In our tests the cohesive energies of 22 transition metals missed by 0.4 eV per atom on average, and a compound carries its elements' errors in proportion.", "A label such as Cu1 counts that element's sites, in the structure's order.", "The formation energy is relative to bcc Ba, fcc Sr (ferromagnetic in r²SCAN, unlike the real metal; the moments lower that metal by about 8 meV per Sr atom), fcc Cu and F₂ molecules.", "Our list of phases has no other structure of this formula, so none was compared.", "Its gap is called direct or indirect in the zone of the magnetic cell, which is twice as large as the crystal's primitive cell and folds its bands.", "r²SCAN can choose the wrong magnetic order, or give one to a crystal that really has none."], "caution": "Some of these results are doubtful; see the notes after them.", "values": {"formation_energy_eV_per_atom": -2.916, "energy_above_hull_meV_per_atom": 0, "cohesive_energy_eV_per_atom": 4.41, "band_gap_eV": 0.49, "gap_is_direct": true, "least_direct_gap_eV": 0.49, "density_g_per_cm3": 5.01, "volume_Å3_per_atom": 13.57, "magnetic_order": "antiferromagnetic", "kind_of_order_is_decided_in_this_method": true, "net_moment_μB_per_formula_unit": 0.0, "dimensions_of_bonding": 3, "is_polar": false, "nearest_neighbours_Å": {"Cu–F": 1.86, "Sr–F": 2.4, "Ba–F": 2.67}, "neighbours": {"Ba": "12 F at 2.67 to 3.29 Å [1 more F at 3.61 Å]", "Sr": "8 F at 2.40 to 2.62 Å [2 more F at 3.34 Å]", "Cu1": "6 F (2 at 1.86, 2 at 1.94 and 2 at 2.10 Å) [CuF₆ octahedron, uneven bonds, angles 85 to 95°]", "Cu2": "6 F (2 at 1.87, 1 at 1.91 and 3 at 1.92 Å) [CuF₆ octahedron, angles 86 to 95°]", "F1 and F2": "1 Cu at 1.86 to 1.87 Å, 1 Sr at 2.40 to 2.50 Å and 1 Ba at 2.67 to 2.80 Å", "F3": "2 Cu at 1.92 and 1.94 Å (136° apart) and 1 Ba at 2.83 Å", "F4": "2 Cu at 1.92 and 2.10 Å (136° apart) and 2 Ba at 2.98 Å", "F5": "1 Cu at 1.91 Å, 1 Sr at 2.47 Å and 2 Ba at 2.81 and 3.29 Å", "F6": "1 Cu at 1.92 Å, 1 Sr at 2.62 Å and 2 Ba at 2.80 and 2.82 Å", "F7": "1 Cu at 1.87 Å and 3 Ba (1 at 2.85, 1 at 2.88 and 1 at 2.94 Å)"}, "shortest_distances_of_other_pairs_Å": {"Sr–Cu": 3.41, "Ba–Cu": 3.58, "Cu–Cu": 3.58}, "lowest_mixture_of_other_formulas": [{"formula": "Ba2Cu3F12", "space_group": "P-1", "share_of_atoms": 0.85, "formation_energy_eV_per_atom": -2.672, "structure_is_by_analogy": true}, {"formula": "SrF2", "space_group": "Fm-3m", "share_of_atoms": 0.15, "formation_energy_eV_per_atom": -4.24, "structure_is_from": "the Materials Project"}], "energy_above_that_mixture_meV_per_atom": -8}, "structure": {"cell": {"a": 13.675, "b": 5.336, "c": 14.894, "beta": 92.94}, "sites": [["Ba", "8f", 0.1956, 0.4558, 0.1152], ["Sr", "4e", 0, 0.9269, 0.25], ["Cu", "4a", 0, 0, 0], ["Cu", "8f", 0.1189, 0.4815, 0.3784], ["F", "8f", 0.0118, 0.469, 0.6612], ["F", "8f", 0.067, 0.0473, 0.1108], ["F", "8f", 0.0789, 0.2961, 0.4804], ["F", "8f", 0.1121, 0.2167, 0.9476], ["F", "8f", 0.1381, 0.1935, 0.3056], ["F", "8f", 0.164, 0.317, 0.7819], ["F", "8f", 0.2468, 0.4533, 0.4286]], "relaxed_in": "r²SCAN", "before_relaxation": {"source": "a guess, made by putting other elements into another crystal's structure, and relaxing or resizing it with learned potentials", "space_group": "C2/c", "cell": {"a": 13.641, "b": 5.485, "c": 15.035, "beta": 95.11}, "sites": [["Ba", "8f", 0.1968, 0.468, 0.1249], ["Sr", "4e", 0, 0.9321, 0.25], ["Cu", "4a", 0, 0, 0], ["Cu", "8f", 0.1208, 0.4914, 0.3796], ["F", "8f", 0.0059, 0.4492, 0.66], ["F", "8f", 0.06, 0.0749, 0.1094], ["F", "8f", 0.0772, 0.266, 0.4947], ["F", "8f", 0.1228, 0.2303, 0.9456], ["F", "8f", 0.1295, 0.2302, 0.3052], ["F", "8f", 0.169, 0.2554, 0.7638], ["F", "8f", 0.2457, 0.445, 0.4239]]}}, "notes_on_the_results": {"notes": ["The crystal's relaxation moved far from the starting structure.", "Through its 12 F, Ba shares faces with 1 Ba and 2 Cu, edges with 3 Ba, 3 Sr and 3 Cu, and corners with 2 Ba and 3 Cu. Through its 8 F, Sr shares edges with 6 Ba and 2 Cu, and corners with 4 Cu. Through its 6 F, Cu1 shares edges with 2 Ba, and corners with 4 Ba, 2 Sr and 4 Cu (Cu–F–Cu 136°). Through its 6 F, Cu2 shares faces with 2 Ba, edges with 2 Ba and 1 Sr, and corners with 1 Ba, 1 Sr and 2 Cu (Cu–F–Cu 136°).", "Without a U, the gap in r²SCAN of a compound with moments on an open d shell can be several times too narrow."]}, "run_times": {"relaxation_and_ground_state": ["The learned potential PET-MAD, first guess at the structure, which DFT may not use (40 atoms): 15 s on 4 vCPUs (AMD EPYC).", "r²SCAN single point (40 atoms, 24 k-points, spin-polarised): 1.8 min on 16 vCPUs (AMD EPYC).", "r²SCAN relaxation, 5 runs (spin-polarised): from 71 s (40 atoms, 40 k-points, 6 steps) to 2.5 min (40 atoms, 80 k-points, 11 steps) on 16 vCPUs (AMD EPYC), summing to 8.7 min.", "r²SCAN single point, 28 runs: from 12 s (40 atoms, 40 k-points, light settings) to 2.5 min (80 atoms, 48 k-points, spin-polarised) on 16 vCPUs (AMD EPYC), summing to 22 min.", "r²SCAN single point with band energies, 2 runs (80 atoms, 48 k-points, spin-polarised): 4.2 min (bands at 53 k-points) and 5.0 min (bands at 80 k-points) on 16 vCPUs (AMD EPYC).", "Together these used 11 vCPU-hours."]}}